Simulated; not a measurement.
{"formula": "Na3Cu(NO3)(P2O7)·3H2O", "space_group": "P2_1/m", "property": "relaxed structure and formation energy", "method": {"name": "r²SCAN", "program": "dft", "known_error": "On oxides and halides in our tests, it missed measured formation enthalpies by 0.07 eV per atom and volumes by 1% on average. Its competing phases and elements may have used any of our builds. Put on one zero, their energies agreed within 0.13 meV per atom in nine of ten, but about one magnetic run in fifty ended in another state."}, "notes": ["The hull is built from a list of measured and predicted phases of these elements, in the same method. Most of those were relaxed by a learned potential and then loosely by DFT, which in a few left the potential's cell as it was.", "In our tests the cohesive energies of 22 transition metals missed by 0.4 eV per atom on average, and a compound carries its elements' errors in proportion.", "The formation energy leaves out zero-point energy, which matters with so much hydrogen.", "A label such as Na1 counts that element's sites, in the structure's order.", "Our list of phases has no other structure of this formula, so none was compared.", "r²SCAN can choose the wrong magnetic order, or give one to a crystal that really has none."], "caution": "Some of these results are doubtful; see the notes after them.", "values": {"formation_energy_eV_per_atom": -1.559, "energy_above_hull_meV_per_atom": 0, "cohesive_energy_eV_per_atom": 4.24, "band_gap_eV": 2.1, "gap_is_direct": true, "least_direct_gap_eV": 2.1, "density_g_per_cm3": 2.5, "volume_Å3_per_atom": 10.78, "magnetic_order": "antiferromagnetic", "kind_of_order_is_decided_in_this_method": true, "net_moment_μB_per_formula_unit": 0.0, "dimensions_of_bonding": 3, "is_polar": false, "nearest_neighbours_Å": {"H–O": 0.97, "N–O": 1.25, "P–O": 1.51, "Cu–O": 1.94, "Na–O": 2.28}, "neighbours": {"Na1": "7 O (6 at 2.35 to 2.52 and 1 at 3.03 Å) [distorted NaO₇ pentagonal bipyramid]", "Na2": "7 O (6 at 2.28 to 2.66 and 1 at 3.10 Å) [2 more O at 3.53 to 3.57 Å]", "Cu": "6 O (2 at 1.94, 2 at 1.96 and 2 at 2.51 Å)", "P1 and P2": "4 O at 1.51 to 1.63 Å", "N": "3 O (2 at 1.25 and 1 at 1.26 Å)", "H1 and H2": "1 O at 0.97 to 0.98 Å, facing 1 O at 1.76 to 1.92 Å (O–H···O 153 to 169°)", "H3": "1 O at 0.97 Å, facing 1 O at 2.13 Å (O–H···O 156°)", "H4": "1 O at 0.98 Å, facing 1 O at 1.74 Å (O–H···O 175°)", "O1": "1 N at 1.25 Å and 2 Cu at 2.51 Å", "O2": "2 P at 1.63 Å (119° apart) and 1 Na at 3.03 Å", "O3": "1 N at 1.26 Å and 1 Na at 2.42 Å", "O4": "1 N at 1.25 Å and 3 Na (1 at 2.52 and 2 at 2.66 Å)", "O5": "1 P at 1.51 Å and 3 Na (1 at 2.35 and 2 at 2.51 Å)", "O6 and O10": "2 H at 0.97 to 0.98 Å (103 to 104° apart) and 2 Na at 2.33 to 2.40 Å (Na–O–Na 90 to 98°)", "O7": "1 P at 1.51 Å and 1 Na at 2.41 Å", "O8": "1 P at 1.52 Å, 1 Cu at 1.94 Å (P–O–Cu 130°) and 1 Na at 2.28 Å", "O9": "1 P at 1.53 Å, 1 Cu at 1.96 Å (P–O–Cu 129°) and 2 Na at 2.46 and 3.10 Å"}, "shortest_distances_of_other_pairs_Å": {"Na–N": 2.85, "Na–P": 3.3, "Na–Cu": 3.34, "Na–Na": 3.4}, "lowest_mixture_of_other_formulas": [{"formula": "Na2HPO4·7H2O", "space_group": "P2_1/c", "share_of_atoms": 0.248, "formation_energy_eV_per_atom": -1.358, "structure_is_from": "the Materials Project"}, {"formula": "Na6Cu9(PO4)8", "space_group": "P-1", "share_of_atoms": 0.235, "formation_energy_eV_per_atom": -1.911, "structure_is_from": "the Materials Project"}, {"formula": "NaH2PO4", "space_group": "P2_1/c", "share_of_atoms": 0.205, "formation_energy_eV_per_atom": -1.922, "structure_is_from": "the Materials Project"}, {"formula": "NaNO3", "space_group": "R-3c", "share_of_atoms": 0.192, "formation_energy_eV_per_atom": -1.001, "structure_is_from": "the Materials Project"}, {"formula": "NaH2PO4·2H2O", "space_group": "P2_12_12_1", "share_of_atoms": 0.12, "formation_energy_eV_per_atom": -1.546, "structure_is_from": "the Materials Project"}], "energy_above_that_mixture_meV_per_atom": -1}, "measured": ["Measured at 150 K: a = 7.249 Å, b = 8.245 Å, c = 9.905 Å and β = 107.12° (Sartoris et al., Inorganic Chemistry, 2010; COD 4315774). The relaxed volume is 1.0% smaller. In the measured cell, the relaxed fractional coordinates put every atom but H within 0.04 Å of its measured place, and every H within 0.18 Å. A measured place of H is often rough, above all where it was found with X-rays, which hardly see H and put it too near the atom that it is bonded to.", "Measured: volume 10.88 Å³/atom (150 K, diffraction)."], "structure": {"cell": {"a": 7.224, "b": 8.22, "c": 9.879, "beta": 107.21}, "sites": [["Na", "2e", 0.3369, 0.25, 0.569], ["Na", "4f", 0.4696, 0.0359, 0.18], ["Cu", "2a", 0, 0, 0], ["P", "2e", 0.2314, 0.25, 0.8716], ["P", "2e", 0.8264, 0.25, 0.7531], ["N", "2e", 0.1204, 0.25, 0.2768], ["H", "2e", 0.5896, 0.25, 0.0017], ["H", "2e", 0.7677, 0.25, 0.1337], ["H", "4f", 0.1698, 0.5744, 0.6129], ["H", "4f", 0.3006, 0.6077, 0.519], ["O", "2e", 0.0172, 0.25, 0.15], ["O", "2e", 0.0417, 0.25, 0.7324], ["O", "2e", 0.041, 0.25, 0.3742], ["O", "2e", 0.3012, 0.25, 0.3071], ["O", "2e", 0.4055, 0.25, 0.8168], ["O", "2e", 0.6262, 0.25, 0.1048], ["O", "2e", 0.6816, 0.25, 0.6072], ["O", "4f", 0.1855, 0.5952, 0.1649], ["O", "4f", 0.2223, 0.0941, 0.9537], ["O", "4f", 0.2864, 0.5353, 0.5946]], "relaxed_in": "r²SCAN", "before_relaxation": {"source": "a measured one from the Crystallography Open Database", "space_group": "P2_1/m", "cell": {"a": 7.249, "b": 8.245, "c": 9.905, "beta": 107.12}, "sites": [["Na", "2e", 0.3422, 0.25, 0.5707], ["Na", "4f", 0.4684, 0.0342, 0.1794], ["Cu", "2a", 0, 0, 0], ["P", "2e", 0.2309, 0.25, 0.8722], ["P", "2e", 0.8271, 0.25, 0.7547], ["N", "2e", 0.1227, 0.25, 0.2786], ["H", "2e", 0.598, 0.25, 0.0176], ["H", "2e", 0.7491, 0.25, 0.135], ["H", "4f", 0.188, 0.56, 0.616], ["H", "4f", 0.304, 0.596, 0.5326], ["O", "2e", 0.018, 0.25, 0.1527], ["O", "2e", 0.0414, 0.25, 0.7344], ["O", "2e", 0.0449, 0.25, 0.3766], ["O", "2e", 0.3027, 0.25, 0.3078], ["O", "2e", 0.4031, 0.25, 0.8166], ["O", "2e", 0.6256, 0.25, 0.1072], ["O", "2e", 0.6846, 0.25, 0.6093], ["O", "4f", 0.1849, 0.5967, 0.1629], ["O", "4f", 0.2216, 0.0954, 0.9543], ["O", "4f", 0.2885, 0.5334, 0.5948]]}}, "notes_on_the_results": {"notes": ["DFT reaches this structure both by itself and after a learned potential has taken the relaxation's first steps. No distortion of lower symmetry was looked for, except any that an order of spins or orbitals brings, so the crystal may be unstable against one.", "Through its 7 O, Na1 shares edges with 2 Na, 1 P and 1 N, and corners with 2 Na and 2 P. Through its 7 O, Na2 shares edges with 3 Na, 1 Cu and 1 P, and corners with 2 Na, 1 Cu, 2 P and 1 N. Through its 6 O, Cu shares edges with 2 Na, and corners with 2 Na, 2 Cu (Cu–O–Cu 110°), 4 P and 2 N. Through its 4 O, P1 shares edges with 3 Na, and corners with 2 Na, 2 Cu and 1 P (P–O–P 119°). Through its 4 O, P2 shares corners with 4 Na, 2 Cu and 1 P (P–O–P 119°). Through its 3 O, N shares an edge with 1 Na, and corners with 2 Na and 2 Cu.", "The formation energy is relative to bcc Na, fcc Cu, black P (measured enthalpies usually start from red P or else from white P, which lies higher), N₂ molecules, H₂ molecules and O₂ molecules.", "The relaxed crystal is itself among the listed phases, one from the Materials Project, and the Materials Project or the COD lists a sample in its space group.", "The band gap is direct, at the zone-boundary point k = (0.5, 0.5, −0.5). The conduction bands are as low at the zone-boundary point k = (0.5, 0.5, 0), to within 0.01 eV. Here k is in the reciprocal axes of the conventional cell.", "Without a U, the gap in r²SCAN of a compound with moments on an open d shell can be several times too narrow."]}, "run_times": {"relaxation_and_ground_state": ["The learned potential PET-MAD, first guess at the structure, which DFT may not use (52 atoms): 29 s on 4 vCPUs (AMD EPYC).", "r²SCAN single point, 19 runs: from 9 s (52 atoms, 24 k-points, light settings) to 46 s (52 atoms, 72 k-points, spin-polarised) on 16 vCPUs (AMD EPYC), summing to 6.2 min.", "r²SCAN relaxation, 2 runs (52 atoms, spin-polarised): 29 s (12 k-points, 9 steps) and 39 s (24 k-points, 8 steps) on 16 vCPUs (AMD EPYC).", "r²SCAN single point with band energies, 5 runs (52 atoms, 72 k-points, spin-polarised): from 43 s (bands at 8 k-points) to 89 s (bands at 78 k-points) on 16 vCPUs (AMD EPYC), summing to 5.2 min.", "Together these used 3.4 vCPU-hours."]}}